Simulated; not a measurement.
{"property": "binding of a point defect to a dislocation", "host": "GaAs", "host_structure": "zinc-blende", "dislocation": "Lomer edge dislocation", "burgers_vector": "1/2⟨110⟩, 4.01 Å long", "line": "⟨110⟩", "glide_plane": "{001}", "core": "Ga core", "form": "5/7 ring (rings as seen along the line)", "defect": "As vacancy", "series": ["Substitutes for As, and its vacancy, at the Lomer edge dislocation (Ga core) in GaAs, by defect", "As vacancy at the dislocations of GaAs, by dislocation"], "definition": "The defect's energy in the perfect crystal less that at its best place found at the core, each over the same cell without it, so that a positive value means attraction. The defect is defined by the atoms added and removed, and may take any shape. The main value has the Fermi level 47% of the way up each method's own gap, which is about as near to the middle as the clean cores stay neutral in HSE06, and on each side the charge that HSE06 makes stable there, among those found. The cores' own bands keep their filling.", "cell": "A periodic cell of 560 atoms, 16.0 Å long along the line, has two straight dislocations of opposite sign. Each lies 20 Å from the nearest other, and the cell was strained to cancel its mean stress, except along the line. The two cores are chemically unlike, and can carry opposite charges, which shifts each one's electrostatic potential. One dislocation takes the defect.", "method": "Plane-wave PAW DFT in our DFT code, at 0 K, with no vibrations or spin–orbit coupling. Every run has a cutoff of 330 eV (the middle of its fade, and below the program's default for many elements), with our DFT code's larger frozen core for As, and Gaussian smearing of 0.01 eV. r²SCAN relaxed the structures, at its own lattice. The values in HSE06 and a dielectric-dependent r²SCAN hybrid (8.6% exact exchange, which is 1/ε∞ in r²SCAN) are single points on those. Each supercell's energy follows our DFT code's search for lower electronic states, magnetic ones included. The reference is a perfect supercell of 576 atoms with the same length along the line. Forces are under 0.02 eV/Å, at the k-point (¼, ¼, ¼). Charged cells have Kumagai and Oba's correction, with r²SCAN's static permittivity (a mean of 13.7), and the two cells are aligned by the potential at the atoms farthest from the cores. A charge counts only where our own test finds its carriers bound to the defect, and not spread through the cell or along a core. A carrier that only a hybrid's own relaxation would trap is missed.", "search": "At the core the learned potential PET-MAD made 55 relaxations, from unlike sites and from random leaps. At each charge of the main search another learned potential relaxed 35 starts. In 92 more in all, a neighbour had filled the vacancy. DFT relaxed 17 structures: the lowest of those and some sites picked for their strain or bonding, and at other charges its own lowest and some with a bond opened. The perfect crystal was searched likewise, with 31 in DFT.", "known_errors": "This kind of calculation missed its small check against measurements. In Si, r²SCAN binds neutral O 44% and neutral B 90% more strongly than measured, and neutral Au 53% more weakly, though measurements average over sites. A weaker check of sites, mostly against images of nitride alloys, passed with 9 of 10: in eight cases in GaN, AlN and diamond (four from one experiment) r²SCAN puts the solute on the observed side of the core, as its size alone would, and in GaN it picks the dislocation that gathers more Al, but not the one that gathers more Mg. Binding energies in other hosts, and the charge levels, are unchecked. In 15 repeats, a cell with 1.8 times the atoms changed r²SCAN's binding by 0.025 eV (3%) on average, and by up to 0.08 eV (20%) for a charged dopant in GaAs. In 5, a longer line changed it by 0.016 eV (1%) on average. In 29 random cases, two searches from different seeds, one twice as wide and neither with exchanges of atoms, gave main values within 0.05 eV in 25. For a vacancy and an interstitial in SiC they differed by 0.6 and 0.7 eV (19 and 66%). In 6 cases the energy at some charge differed by over 0.1 eV, so the other charges and the levels are less sure. On 67 bindings in 14 semiconductors, r²SCAN in VASP differed by 0.024 eV (2%) on average, and at most by 0.18 eV (43%), for Cu in InP. That leaves out five in which VASP ended in another spin state, and those in which it gave no value. In 58 tests of r²SCAN, PBEsol and RPBE on small cells, these settings gave forces within 0.5% of those at 600 eV with the default cores.", "doubts": ["A charged defect's binding here includes the electrostatic potential of a charged line, which depends on the distance to the other core, and in a real crystal on its screening.", "Some of these results are doubtful; see the notes after them."], "charge": {"at_the_core": 1, "in_the_perfect_crystal": 1}, "binding_energy_eV": {"r²SCAN": 2.24, "HSE06": 2.31, "dielectric-dependent r²SCAN hybrid": 2.31}, "by_charge": {"+3": {"r²SCAN at the core": "4 Ga at 2.67–2.95 Å from the defect's middle, 0.0 μB, but not stable while the clean core is neutral, so the core itself may hold these carriers", "r²SCAN in the perfect crystal": "4 Ga at 2.98 Å from the defect's middle, 0.0 μB, and metastable, as freeing carriers to a band gains 0.31 eV"}, "+2": {"r²SCAN at the core": "leaves holes in a band", "r²SCAN in the perfect crystal": "4 Ga at 2.69–2.74 Å from the defect's middle, 1.0 μB, and metastable, as freeing carriers to a band gains 0.28 eV"}, "+1": {"r²SCAN at the core": "2 Ga at 1.86–1.88 Å from the defect's middle, 0.0 μB", "r²SCAN in the perfect crystal": "2 Ga at 2.01–2.03 Å from the defect's middle, 0.0 μB", "binding_eV": {"r²SCAN": 2.24, "HSE06": 2.31}}, "0": {"r²SCAN at the core": "3 Ga at 1.91–2.20 Å from the defect's middle, 1.0 μB, but not stable while the clean core is neutral, so the core itself may hold these carriers", "r²SCAN in the perfect crystal": "3 Ga at 1.98–2.28 Å from the defect's middle, 1.0 μB"}, "−1": {"r²SCAN at the core": "3 Ga at 1.80–2.16 Å from the defect's middle, 0.0 μB, but not stable while the clean core is neutral, so the core itself may hold these carriers", "r²SCAN in the perfect crystal": "4 Ga at 2.05–2.06 Å from the defect's middle, 0.0 μB"}, "−2": {"r²SCAN at the core": "not calculated", "r²SCAN in the perfect crystal": "3 As + 1 Ga at 2.18–2.40 Å from the defect's middle, 1.0 μB, and metastable, as freeing carriers to a band gains 0.16 eV"}, "−3": {"r²SCAN at the core": "not calculated", "r²SCAN in the perfect crystal": "3 As + 1 Ga at 2.17–2.53 Å from the defect's middle, 0.0 μB"}}, "charge_levels": {"about": "Transitions between the charges that count, in eV above the perfect crystal's valence edge, so with no shallow, hydrogen-like ones. HSE06 has only the charges that r²SCAN makes stable, or nearly so, in or near its gap, at the core or in the crystal. The core's are given only within the window in which the clean core stays neutral, as judged by the clean array's bands and by opening a bond to trap two carriers.", "r²SCAN": {"crystal's_gap": 0.96, "in_the_perfect_crystal": {"+1/−1": 0.54, "−1/−3": 0.85}, "window": [0.24, 0.37], "at_the_core": "none found", "binding_eV_with_the_Fermi_level_at_the_window's_ends": [2.24, 2.24]}, "HSE06": {"crystal's_gap": 1.36, "in_the_perfect_crystal": {"+3/+1": 0.07, "+1/−1": 0.76, "−1/−3": 1.18}, "window": [0.28, 0.69], "at_the_core": "none found", "binding_eV_with_the_Fermi_level_at_the_window's_ends": [2.31, 2.31]}}, "by_place": {"about": "r²SCAN's binding at each unlike place that it relaxed, with the charge +1 there and in the perfect crystal. ", "columns": ["x from the core's middle (Å)", "y", "the clean site's volume (% over the crystal's)", "nearest atoms", "binding (eV)"], "rows": [[-1.8, -2.9, -6.0, "2 Ga at 1.86–1.88 Å from the defect's middle", 2.24], [-2.9, 0.1, 2.6, "2 Ga at 2.02–2.07 Å from the defect's middle"], [-2.9, 0.1, 2.6, "3 Ga at 2.16–2.29 Å from the defect's middle"], [0.0, 2.7, 23.7, "2 Ga at 2.27–2.28 Å from the defect's middle", 0.87], [-4.4, 3.0, 4.9, "2 Ga at 2.10–2.11 Å from the defect's middle", 0.49], [9.9, -8.3, -0.1, "2 Ga at 1.93–2.09 Å from the defect's middle", 0.24, "between the dislocations"]]}, "structures_in_r²SCAN": {"about": "Of the main states. Atoms are given in Å from the middle of the defect, with z along the line, and at the core y normal to {001}. The crystal's nearest neighbours are 2.45 Å apart.", "clean_core": {"period_ang": 4.01, "in_8.02_ang_of_line": {"rings_of_3_4_5_or_7_atoms": {"5": 4, "7": 4}, "atoms_without_their_four_usual_neighbours": {"Ga bonded to 3 As and 1 Ga": 4}}, "shortest_and_longest_bonds_ang": {"Ga–As": [2.37, 2.71], "Ga–Ga": [2.43, 2.44]}, "least_and_greatest_bond_angle_deg": [98, 133]}, "at_the_core": {"ang_from_the_core's_middle": 3.4, "side": "the extra half-plane's (compressed)", "clean_site's_Voronoi_volume_percent_over_the_crystal's": -6.0, "clean_site's_neighbours": {"Ga": 4}, "electron's_potential_energy_at_the_clean_site_over_the_far_atoms'_eV": 0.85, "nearest_atoms": "2 Ga at 1.86–1.88 Å from the defect's middle", "ang_off_its_site": 0.0, "host_atoms_that_moved_over_0.3_bonds": 0, "moment_added_to_the_cell_muB": 0.0, "charge_correction_eV": 0.06, "atoms": ["Ga 1.23 -1.40 0.00", "Ga -1.36 -1.29 0.00", "Ga 0.70 1.50 2.33", "Ga 0.70 1.50 -2.34", "As 3.28 -0.07 0.00", "As -3.31 0.22 0.00", "As -1.06 3.05 -1.98", "As -1.06 3.05 1.98", "As 1.75 -2.80 -1.96", "As 1.75 -2.81 1.96", "As -2.01 -2.68 -1.96", "As -2.01 -2.68 1.96", "Ga 3.09 1.27 2.01", "Ga 3.09 1.27 -2.02", "As -0.02 -0.02 -4.06", "As -0.02 -0.02 4.06", "Ga -3.23 1.66 -1.99", "Ga -3.23 1.66 2.00"]}, "in_the_perfect_crystal": {"nearest_atoms": "2 Ga at 2.01–2.03 Å from the defect's middle", "ang_off_its_site": 0.0, "host_atoms_that_moved_over_0.3_bonds": 0, "moment_added_to_the_cell_muB": 0.0, "charge_correction_eV": 0.06, "atoms": ["Ga -0.98 0.44 -1.70", "Ga -0.12 -2.01 -0.21", "Ga 2.68 0.94 -0.01", "Ga -1.36 0.95 2.34", "As 1.06 -3.10 1.83", "As -1.11 3.04 -1.91", "As -3.42 -0.03 -1.98", "As 0.00 -0.03 -3.95", "As -2.30 -3.22 -0.03", "As 1.12 -3.22 -2.01", "As 3.48 -0.01 2.04", "As 2.31 3.31 0.01", "As -1.15 3.31 2.01", "As 0.02 -0.01 4.05", "As 3.49 -0.02 -2.06", "As -3.53 -0.02 2.00"]}}, "notes_on_the_results": {"doubts": ["In r²SCAN the clean cell would itself take up charge at that Fermi level, so the neutral line isn't the true reference there.", "So whatever happens over about 5 Å from a core may owe more to the cell than to a lone dislocation."]}, "run_times": ["r²SCAN relaxation of the host alone in the dipole's cell, with a search for lower electronic states, in our DFT code (560 atoms): 49 s on one H200.", "a search of a defect's sites and shapes, with the learned potential PET-MAD, 2 runs (560 to 576 atoms): 223 to 275 s each on 16 vCPUs (AMD EPYC).", "r²SCAN relaxation of the defect in the dipole's cell, with a search for lower electronic states, in our DFT code, 17 runs (559 atoms): 45 to 124 s each on one H100.", "relaxations with a learned potential, and not DFT, 19 runs (559 to 575 atoms): 4 to 20 s each on one shared H100.", "HSE06 single point of the defect in the dipole's cell, with a search for lower electronic states, in our DFT code, 3 runs (559 atoms): 91 to 93 s each on one H100.", "HSE06 single point of the host alone in the dipole's cell, with a search for lower electronic states, in our DFT code (560 atoms): 83 s on one H200.", "r²SCAN relaxation of carriers that the clean core traps, in the dipole's cell, with a search for lower electronic states, in our DFT code, 2 runs (560 atoms): 45 to 52 s each on one H200.", "HSE06 single point of carriers that the clean core traps, in the dipole's cell, with a search for lower electronic states, in our DFT code (560 atoms): 82 s on one H200.", "dielectric-dependent r²SCAN hybrid single point of the defect in the dipole's cell, with a search for lower electronic states, in our DFT code (559 atoms): 118 s on one H100.", "dielectric-dependent r²SCAN hybrid single point of the host alone in the dipole's cell, with a search for lower electronic states, in our DFT code (560 atoms): 116 s on one H200.", "r²SCAN relaxation of the host alone in the perfect supercell, with a search for lower electronic states, in our DFT code (576 atoms): 41 s on one H100.", "r²SCAN relaxation of the defect in the perfect supercell, with a search for lower electronic states, in our DFT code, 20 runs (575 atoms): 44 to 157 s each on one H100.", "r²SCAN relaxation of the defect in the perfect supercell, with a search for lower electronic states, in our DFT code, 11 runs (575 atoms): 43 to 133 s each on one H200.", "HSE06 single point of the defect in the perfect supercell, with a search for lower electronic states, in our DFT code (575 atoms): 89 s on one H200.", "HSE06 single point of the host alone in the perfect supercell, with a search for lower electronic states, in our DFT code (576 atoms): 87 s on one H200.", "HSE06 single point of the defect in the perfect supercell, with a search for lower electronic states, in our DFT code, 3 runs (575 atoms): 95 to 100 s each on one H100.", "dielectric-dependent r²SCAN hybrid single point of the defect in the perfect supercell, with a search for lower electronic states, in our DFT code (575 atoms): 127 s on one H100.", "dielectric-dependent r²SCAN hybrid single point of the host alone in the perfect supercell, with a search for lower electronic states, in our DFT code (576 atoms): 114 s on one H200."]}